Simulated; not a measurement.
{"material": "amorphous Ge₂₈Sb₁₇Se₅₅", "nominal_atomic_percent": {"Ge": 28.0, "Sb": 17.0, "Se": 55.0}, "how_its_cells_were_made": "A learned potential (a NEP) cooled 6 melts of about 100 atoms (starting temperature 1200 K) at 0.7 K/ps, under 0.3 GPa, and another, PET-MAD, annealed them. VASP, in r²SCAN+rVV10 without spin, then relaxed each glass's atoms and volume at 0 K. The melts were cooled under a load, which was chosen to bring six trial glasses near their measured densities. So fast a quench leaves more disorder than a real glass has, and the composition may really crystallise or unmix.", "cell": "Number 5 of 6. One cell's values scatter about the glass's.", "atoms_in_the_cell": {"Ge": 27, "Sb": 16, "Se": 53}, "structure": {"method": "A learned potential's quench, last relaxed in r²SCAN+rVV10 by our DFT code.", "cubic_cell_side_angstrom": 13.965, "positions_angstrom": {"Ge": [[2.65, 8.28, 8.12], [11.11, 13.06, 0.32], [7.17, 10.31, 8.78], [2.68, 1.68, 4.15], [9.85, 5.64, 10.73], [0.43, 8.47, 1.05], [2.69, 11.22, 1.68], [7.99, 7.43, 12.09], [11.52, 10.92, 7.36], [5.22, 5.55, 11.62], [8.61, 10.34, 0.86], [4.81, 1.02, 7.04], [12.66, 10.5, 11.91], [7.13, 0.83, 5.85], [11.81, 3.29, 8.15], [5.55, 3.98, 4.74], [12.97, 4.76, 13.08], [9.8, 12.77, 8.07], [13.66, 7.12, 5.8], [9.14, 1.94, 10.57], [4.81, 7.55, 9.15], [0.18, 12.59, 9.46], [9.03, 9.41, 5.31], [11.62, 6.97, 7.38], [13.67, 7.14, 12.9], [12.3, 5.26, 2.72], [6.68, 12.22, 11.35]], "Sb": [[3.49, 1.16, 13.0], [9.4, 1.81, 13.29], [6.0, 2.72, 2.11], [2.37, 8.18, 4.47], [0.26, 13.17, 3.74], [9.3, 7.07, 2.73], [9.77, 12.77, 4.21], [6.27, 7.77, 4.76], [1.95, 4.29, 10.51], [10.55, 3.76, 5.72], [5.18, 12.3, 1.0], [13.87, 0.22, 7.16], [4.13, 7.64, 1.03], [2.71, 13.31, 7.26], [5.48, 2.07, 9.44], [0.36, 8.63, 9.46]], "Se": [[7.13, 5.27, 12.94], [4.53, 9.11, 3.24], [0.16, 2.76, 7.86], [3.28, 1.05, 10.34], [7.82, 10.2, 3.25], [3.54, 2.92, 6.04], [11.49, 13.89, 2.59], [10.52, 0.29, 6.18], [9.35, 7.93, 0.24], [13.93, 10.88, 7.49], [2.69, 9.47, 13.86], [6.24, 10.17, 0.0], [7.52, 0.32, 9.61], [5.04, 5.17, 9.26], [6.82, 6.14, 2.84], [2.99, 13.27, 4.6], [8.52, 3.97, 9.55], [7.97, 11.4, 6.74], [10.03, 4.57, 2.53], [1.0, 10.31, 11.38], [11.86, 12.17, 10.44], [1.15, 10.22, 3.35], [6.0, 1.4, 13.53], [1.49, 6.84, 11.24], [0.35, 1.83, 3.92], [5.01, 7.95, 11.51], [1.47, 6.25, 7.37], [1.91, 6.58, 1.93], [11.88, 8.23, 11.64], [3.72, 12.51, 12.84], [11.26, 10.6, 4.86], [11.3, 1.49, 9.64], [0.08, 3.08, 11.76], [13.09, 4.75, 5.0], [6.98, 8.01, 8.23], [8.82, 13.1, 13.74], [7.32, 3.25, 6.27], [5.18, 11.32, 9.48], [12.29, 10.99, 0.27], [12.08, 5.46, 9.35], [13.51, 3.84, 1.27], [3.47, 4.4, 12.7], [10.61, 8.89, 8.37], [1.29, 13.16, 1.31], [12.33, 7.56, 2.54], [9.65, 6.04, 6.36], [4.62, 6.04, 5.74], [6.73, 0.61, 3.38], [3.39, 2.69, 2.14], [10.6, 4.47, 12.78], [3.41, 9.71, 6.42], [8.6, 10.75, 10.58], [11.88, 0.99, 13.15]]}}, "density": {"method": "The volume that VASP's r²SCAN+rVV10 gave after the learned potential's quench.", "known_error": "It was about 4% under the measured density in 32 chalcogenide glasses and films.", "g_per_cm3": 4.93}, "thermal_conductivity": {"method": "Calculated by the harmonic theory of Allen and Feldman, in r²SCAN+rVV10 without spin, by our plane-wave PAW DFT code. That relaxed the cell's atoms again at its volume, to 0.003 eV/Å, and found its force constants by perturbation theory, at 300 eV and Γ. They were interpolated to 4×4×4 wavevectors, with the long-ranged forces of the Born charges. A mode's diffusivity sums its couplings to the others by the heat flux, and we gave that sum's delta function a Gaussian's standard deviation of 0.39 meV, which is four spacings of the lower half of the modes. The modes have Bose–Einstein statistics, and the structure is frozen at every temperature. Anharmonicity, the long free paths of sound waves, any electrons' heat and a film's interfaces are left out.", "known_error": "It usually reads low, and it failed its check on changes. For about 35 chalcogenide glasses and films at room temperature, it gave a median of about 0.75 of the measured value, and 0.6 to 1.15 for eight in ten. Most bulk selenides read about 0.7, as did Ge₂Sb₂Te₅, the best-measured film, while one laboratory's films and two Te-rich glasses mostly read high. It followed the changes among bulk Ge–Ga–Se glasses, but among like tellurides it did worse than assuming none. Other temperatures are unchecked, and many such glasses soften or crystallise below 600 K.", "at_300_k_w_per_m_k": 0.173, "along_x_y_and_z_at_300_k_w_per_m_k": [0.174, 0.167, 0.178], "by_temperature_w_per_m_k": {"100 K": 0.156, "150 K": 0.166, "200 K": 0.17, "250 K": 0.172, "300 K": 0.173, "400 K": 0.174, "500 K": 0.175, "600 K": 0.175}}, "dielectric_response": {"method": "Perturbation theory in r²SCAN+rVV10 by our DFT code, on one shifted k-point, with the ions' part from the harmonic modes at Γ. One soft mode can dominate that part in a cell.", "known_error": "These weren't checked against measurements, and defect levels in a quenched cell's gap can inflate them. In 99 chalcogenide cells the electronic constant was a median 6% above that of a method in VASP, and the static one 9%. In this cell, the program warned that the k-points may be too few for this response.", "electronic_dielectric_constant": 11.2, "static_dielectric_constant": 23.5, "mean_born_charges_e": {"Ge": 2.17, "Sb": 2.84, "Se": -1.96}}, "run_times": ["r²SCAN+rVV10 relaxation, perturbation theory with a field and Allen–Feldman sums in our DFT code (96 atoms): 960 s on 16 vCPUs (AMD EPYC)."]}